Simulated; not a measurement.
{"formula": "Ag2HgCdF8", "space_group": "F222", "property": "refractive index and optical absorption", "method": {"name": "r²SCAN by independent particles, moved to HSE06's gap, without excitons, local fields, phonons or spin–orbit coupling", "program": "dft", "known_error": "We have no test on magnets, and in our tests on 54 other crystals with direct gaps over 1.2 eV, it missed the refractive index measured below the gap by 3% on average."}, "notes": ["The onsets share the error of HSE06's gap. We have no test on such magnets, and in our tests on 44 magnetic insulators of 3d metals HSE06 missed the measured gap by 0.7 eV on average.", "The remaining notes are on the crystal's structure and ground state.", "r²SCAN can choose the wrong magnetic order, or give one to a crystal that really has none."], "caution": "Some of these results are doubtful; see the notes after them.", "values": {"refractive_index_at_long_wavelengths": 1.76, "electronic_permittivity": 3.09, "refractive_index_at_589_nm": 1.81, "refractive_index_at_589_nm_by_polarisation": {"along a": 1.92, "along b": 1.67, "along c": 1.83}, "birefringence_at_long_wavelengths": 0.209, "birefringence_at_589_nm": 0.249, "abbe_number": 17, "onset_of_direct_absorption_at_1_per_μm_eV": 3.23, "onset_above_band_gap_eV": 0.44, "onset_of_direct_absorption_at_10_per_μm_eV": 3.41, "direct_absorption_at_589_nm_per_μm": 0, "efficiency_of_an_ideal_solar_cell_0.5_μm_thick_by_direct_absorption_percent": 2.4}, "structure": {"cell": {"a": 7.206, "b": 8.323, "c": 10.939}, "sites": [["Ag", "4a", 0, 0, 0], ["Ag", "4c", 0.25, 0.25, 0.25], ["Hg", "4d", 0.25, 0.25, 0.75], ["Cd", "4b", 0, 0, 0.5], ["F", "16k", 0.0277, 0.2243, 0.3754], ["F", "16k", 0.228, 0.0231, 0.8787]], "relaxed_in": "r²SCAN", "starting_structure": "a calculated one from the Alexandria database"}, "ground_state": {"method": "r²SCAN", "program": "dft", "energy_above_hull_meV_per_atom": 23, "magnetic_order": "ferromagnetic", "kind_of_order_is_decided_in_this_method": false}, "notes_on_the_results": {"notes": ["Every transition is moved up by 1.78 eV, which makes the least direct gap 3.07 eV, as in HSE06. The band gap in HSE06 is 2.79 eV, and without a phonon or the flip of a spin nothing is absorbed between the two.", "The transition across r²SCAN's least direct gap, at Γ, is forbidden or nearly so: its Kane energy 2|p|²/m is under 0.01 eV. The first transition at that point whose mean Kane energy is 1 eV or more lies 2.15 eV higher.", "Some polarisation reaches 1 per μm at 3.21 eV, and at 3.29 eV all of them do, a spread of 0.08 eV. By axis, it is first reached at 3.21 eV along a, 3.22 eV along b and 3.29 eV along c.", "Up to 10 eV, the mean ε₂, smoothed by 0.1 eV, has peaks of 0.84 at 3.5 eV and 2.3 at 5.9 eV.", "Sunlight (AM1.5G) offers 3.2 mA/cm² above the band gap of 2.79 eV, of which a film 500 nm thick on a mirror, with no reflection at its front, absorbs 1.1 by direct transitions. With only the radiative loss of a perfect absorber with that gap, a film's efficiency would be 2.4%. That is as uncertain as the absorption near the edge.", "The shift exceeds the gap that it corrects, so the strength of the absorption near the edge is uncertain. Where that absorption is strong, the index is uncertain too, even at long wavelengths. In a magnet one shift for all transitions is crude, and those within an ion's own shell, which colour many such crystals, are missing. If p, d or f levels of Hg form a band edge, spin–orbit coupling mixes them, which can brighten a weak or forbidden transition, though not one that parity forbids, and can shrink the spread between polarisations.", "The remaining notes are on the crystal's structure and ground state.", "The magnetic order is undecided, since the lowest states are too close to rank with confidence.", "The gap depends on the order: in r²SCAN and on the same k-points, another state, with opposed spins and no net moment, has a gap that is 0.15 eV wider.", "Without a U, the gap in r²SCAN of a compound with moments on an open d shell can be several times too narrow."]}, "run_times": {"this_property": ["HSE06 single point with band energies (12 atoms, 45 k-points, bands at 5 k-points, spin-polarised): 46 s on 16 vCPUs (Intel Xeon).", "r²SCAN single point with independent-particle optics (12 atoms, 256 k-points, 104 bands, k·p interpolation between the k-points, spin-polarised): 3.2 min on 4 vCPUs (Intel Xeon).", "r²SCAN single point with independent-particle optics (12 atoms, 256 k-points, 1 k-point for the optics, 16 empty bands, spin-polarised): 64 s on 16 vCPUs (Intel Xeon).", "Together these used 42 vCPU-minutes."]}}